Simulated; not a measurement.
{"formula": "ScCuAl2", "space_group": "Cmcm", "property": "electric field gradients and quadrupole couplings", "method": {"name": "r²SCAN", "program": "dft", "known_error": "In our tests on 74 crystals, 83 quadrupole couplings of various elements lay typically 10% from the measured ones, and within 25% four times in five, though small ones can be far off."}, "notes": ["The gradients are for atoms at rest. Vzz is the tensor's principal value of largest size. A coupling is the size of eQVzz/h, for the isotope's tabulated quadrupole moment Q (Stone, IAEA, INDC(NDS)-0833, 2021)."], "caution": "Some of these results are doubtful; see the notes after them.", "values": {"sites": {"Sc": {"Vzz_1e21_V_per_m2": -1.64, "asymmetry": 0.99, "isotope": "45Sc", "quadrupole_coupling_size_MHz": 8.74, "highest_NQR_line_MHz": 1.68}, "Cu": {"Vzz_1e21_V_per_m2": 2.97, "asymmetry": 0.37, "Vzz_axis": "along c", "isotope": "63Cu", "quadrupole_coupling_size_MHz": 15.8, "highest_NQR_line_MHz": 8.08}, "Al": {"Vzz_1e21_V_per_m2": 1.26, "asymmetry": 0.4, "isotope": "27Al", "quadrupole_coupling_size_MHz": 4.46, "highest_NQR_line_MHz": 1.3}}}, "structure": {"cell": {"a": 4.072, "b": 9.644, "c": 6.627}, "sites": [["Sc", "4c", 0, 0.0714, 0.25], ["Cu", "4c", 0, 0.7895, 0.25], ["Al", "8f", 0, 0.3617, 0.0513]], "relaxed_in": "r²SCAN", "starting_structure": "a calculated one from the Alexandria database"}, "ground_state": {"method": "r²SCAN", "program": "dft", "energy_above_hull_meV_per_atom": 0, "magnetic_order": "none"}, "notes_on_the_results": {"notes": ["By Löwdin's projections, Cu's d orbitals hold 9.67 electrons, and dxy + dx²−y² − (dxz + dyz)/2 − dz² is +0.01, with z along the axis of Vzz. These counts move charge from anions to cations, so they compare only between sites with like neighbours, and to about 0.03 electron. A positive imbalance makes Vzz more positive, but uneven p orbitals, which aren't counted, often outweigh it.", "At Sc and Al, a coarser mesh of k-points may change the gradient by up to a quarter, or by 0.04 × 10²¹ V/m² where it is small.", "Where the asymmetry is near 1, Vzz's sign and axis say little."]}, "run_times": {"this_property": ["r²SCAN single point with electric field gradients, 2 runs (8 atoms): 9 s (1,536 k-points) and 16 s (3,240 k-points) on 16 vCPUs (AMD EPYC).", "r²SCAN single point (8 atoms, 750 k-points): 22 s on 4 vCPUs (AMD EPYC).", "Together these used 8.1 vCPU-minutes."]}}